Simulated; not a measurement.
{"formula": "In4Sb2S9", "space_group": "P-3c1", "property": "band gap", "method": {"name": "HSE06, without phonons or spin–orbit coupling, but for the values that name the coupling", "program": "dft", "known_error": "In our tests on 150 semiconductors to which it gave 1 to 4 eV, HSE06 missed the measured gap by 0.3 eV on average, and was up to about 1 eV too narrow in ionic ones."}, "notes": ["HSE06's band edges were sought on its k-mesh, at points where the ground state's bands lie at or near their edges, and where its own levels pointed to a narrower gap. So a place that symmetry doesn't fix is usually taken from those bands, and is only rough.", "The change that spin–orbit coupling makes to the gap is from HSE06 made self-consistent with it.", "Coordinates of k are in the reciprocal axes of the conventional cell."], "values": {"band_gap_eV": 1.46, "gap_type": "indirect", "valence_top_at": "K", "conduction_bottom_at": "Γ", "least_direct_gap_eV": 1.54, "least_direct_gap_at": "near k = (0.38, 0.23, 0.01)", "band_gap_with_spin_orbit_eV": 1.42, "least_direct_gap_with_spin_orbit_eV": 1.52}, "structure": {"cell": {"a": 6.696, "c": 18.136}, "sites": [["In", "4d", "1/3", "2/3", 0.0211], ["In", "4d", "1/3", "2/3", 0.3164], ["Sb", "4c", 0, 0, 0.1485], ["S", "6f", 0.3167, 0, 0.25], ["S", "12g", 0.035, 0.3739, 0.919]], "relaxed_in": "r²SCAN", "starting_structure": "a calculated one from the Alexandria database"}, "ground_state": {"method": "r²SCAN", "program": "dft", "energy_above_hull_meV_per_atom": 82, "band_gap_eV": 1.14, "band_gap_with_spin_orbit_eV": 1.11, "magnetic_order": "none"}, "run_times": {"this_property": ["HSE06 single point with band energies (30 atoms, 36 k-points, bands at 5 k-points): 49 s on 32 vCPUs (AMD EPYC).", "HSE06 single point with band energies (30 atoms, 9 k-points, bands at 1 k-point): 24 s on 16 vCPUs (AMD EPYC).", "HSE06+SOC single point with band energies (30 atoms, 9 k-points, bands at 1 k-point): 12 min on 8 vCPUs (Intel Xeon).", "Together these used 2.2 vCPU-hours."]}}